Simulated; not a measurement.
{"formula": "Rb3AlO3", "space_group": "C2/m", "property": "Seebeck coefficient against doping and temperature", "of": {"carriers": "holes"}, "method": {"name": "Boltzmann equation at a constant relaxation time, on HSE06's bands with spin–orbit coupling, as our own script fitted them to its levels and r²SCAN's", "program": "The DFT code and BoltzTraP2 26.3.1", "known_error": "In our only tests with gaps over 1 eV in r²SCAN, on three oxides and TiCoSb, whose gaps reach 2.2 eV, it fell short of all 14 measured coefficients, typically by a third."}, "notes": ["BoltzTraP2 interpolated the bands from 128 k-points that symmetry leaves distinct, and misses further points near the edges by about 1 meV.", "Each mass is that of one parabolic band with as many holes and the same conductivity or Seebeck coefficient.", "The values without an axis are for grains of all orientations side by side. In so low a symmetry the axes are the conductivity's principal ones, which are found anew at each doping and temperature.", "While one sign of carrier conducts, the coefficient depends on how the relaxation time changes with energy, and not on its length. The second set of values has scattering in proportion to the density of states, which in doped crystals missed measurements by more, nearly always falling short, and sometimes had the wrong sign.", "Doping only moves the Fermi level in the static crystal's bands, which is crude at 10²¹ per cm³. Phonon drag and polarons are left out, and whether the crystal can be so doped or so heated isn't calculated.", "The remaining notes are on the crystal's structure and ground state.", "The gap in r²SCAN is typically 20 to 30% too narrow, by our tests."], "caution": "Some of these results are doubtful; see the notes after them.", "values": {"net_doping_per_cm3": [1e+18, 1e+19, 1e+20, 1e+21], "seebeck_coefficient_microvolt_per_K": {"300 K": [686, 488, 296, 139], "600 K": [804, 606, 408, 216], "900 K": [848, 649, 451, 254]}, "seebeck_coefficient_with_scattering_by_density_of_states_microvolt_per_K": {"300 K": [601, 403, 207, 27], "600 K": [725, 526, 329, 138], "900 K": [792, 594, 396, 203]}, "seebeck_coefficient_by_axis_microvolt_per_K": {"best conducting": {"300 K": [682, 484, 292, 139], "600 K": [807, 609, 412, 222], "900 K": [858, 660, 462, 267]}, "second": {"300 K": [689, 491, 298, 144], "600 K": [810, 611, 414, 222], "900 K": [847, 649, 450, 253]}, "third": {"300 K": [689, 491, 297, 127], "600 K": [779, 581, 383, 186], "900 K": [813, 615, 416, 216]}}, "conductivity_over_relaxation_time_1e18_per_ohm_m_s": {"300 K": [0.0049, 0.048, 0.46, 3.1], "600 K": [0.0019, 0.019, 0.19, 1.7], "900 K": [0.0012, 0.012, 0.12, 1.1]}, "conductivity_over_relaxation_time_by_axis_1e18_per_ohm_m_s": {"best conducting": {"300 K": [0.0065, 0.065, 0.61, 4.1], "600 K": [0.0026, 0.026, 0.25, 2.2], "900 K": [0.0017, 0.017, 0.17, 1.6]}, "second": {"300 K": [0.0056, 0.055, 0.52, 3.6], "600 K": [0.0023, 0.023, 0.23, 2.0], "900 K": [0.0015, 0.015, 0.15, 1.4]}, "third": {"300 K": [0.0026, 0.025, 0.24, 1.7], "600 K": [0.00093, 0.0093, 0.091, 0.77], "900 K": [0.00052, 0.0052, 0.051, 0.46]}}, "fermi_level_below_the_valence_band_top_eV": {"300 K": [-0.15, -0.09, -0.03, 0.04], "600 K": [-0.38, -0.26, -0.14, -0.02], "900 K": [-0.63, -0.45, -0.28, -0.09]}, "conductivity_mass_in_electron_masses": {"300 K": [5.8, 5.8, 6.1, 9.0], "600 K": [15, 15, 15, 17], "900 K": [23, 23, 23, 25]}, "seebeck_mass_in_electron_masses": {"300 K": [4.4, 4.4, 4.6, 5.5], "600 K": [5.5, 5.5, 5.5, 5.5], "900 K": [5.2, 5.2, 5.2, 5.1]}, "highest_power_factor_over_relaxation_time_1e10_W_per_m_K2_s": {"300 K": 6.1, "600 K": 7.8, "900 K": 7.4}, "doping_at_that_power_factor_per_cm3": {"300 K": 7e+20, "600 K": 1e+21, "900 K": 1e+21}, "seebeck_coefficient_at_that_power_factor_microvolt_per_K": {"300 K": 156, "600 K": 216, "900 K": 254}, "gap_of_these_bands_eV": 4.29}, "structure": {"cell": {"a": 7.27, "b": 11.414, "c": 6.773, "beta": 104.38}, "sites": [["Rb", "4g", 0, 0.1974, 0], ["Rb", "4h", 0, 0.268, 0.5], ["Rb", "4i", 0.3701, 0, 0.1528], ["Al", "4i", 0.1566, 0, 0.6457], ["O", "4i", 0.0979, 0, 0.3662], ["O", "8j", 0.226, 0.3735, 0.2387]], "relaxed_in": "r²SCAN", "starting_structure": "a calculated one from the Materials Project"}, "ground_state": {"method": "r²SCAN", "program": "dft", "energy_above_hull_meV_per_atom": 0, "magnetic_order": "none"}, "notes_on_the_results": {"notes": ["The holes are so heavy that they may hop rather than move in bands, which the calculation assumes.", "The bands are r²SCAN's, corrected by a fit to HSE06's own levels at 40 k-points. Near the edges the fit misses a point that is left out of it by about 5 meV, on average.", "The bands have a gap of 4.29 eV, against a gap of 3.42 eV in r²SCAN with spin–orbit coupling.", "Within 0.3 eV of their top, the valence bands have maxima at Γ (one valley), at the zone-boundary point k = (0, 1, 0.5) (one valley, 0.07 eV lower), at Γ (one valley, 0.07 eV lower) and at the zone-boundary point k = (0, 1, 0) (one valley, 0.14 eV lower). Here k is in the reciprocal axes of the conventional cell. Valleys with a barrier of under 15 meV between them count as one.", "The highest power factor is sought among the dopings of 10¹⁷ to 10²¹ per cm³ that give the coefficient the carriers' own sign, and leave the Fermi level within 0.5 eV of the gap. At 600 and 900 K it is still rising at one of those limits.", "The remaining notes are on the crystal's structure and ground state.", "Learned potentials relaxed some other structures of this formula and put them higher, and DFT didn't calculate them, so one may still be lower."]}, "run_times": {"this_property": ["r²SCAN+SOC single point with band energies, 5 runs (14 atoms, 32 k-points): from 9 s (bands at 4 k-points) to 21 s (bands at 60 k-points) on 16 vCPUs (AMD EPYC), summing to 81 s.", "Gaussian-process model of a hybrid's correction to the bands, 3 runs: 2 s each on 4 vCPUs (AMD EPYC), summing to 6 s.", "HSE06+SOC single point with band energies, 2 runs (14 atoms, 18 k-points, light settings): 62 s (bands at 14 k-points) and 98 s (bands at 18 k-points) on 16 vCPUs (AMD EPYC).", "BoltzTraP2, band interpolation and Boltzmann transport (14 atoms, 11 bands, 128 irreducible k-points): 6 s on 4 vCPUs (AMD EPYC).", "BoltzTraP2, band interpolation and search for valleys (14 atoms, 11 bands, 128 irreducible k-points): 3 s on 4 vCPUs (AMD EPYC).", "Together these used 65 vCPU-minutes."]}}